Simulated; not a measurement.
{"formula": "Sc4Ga2CN", "space_group": "P-3m1", "property": "relaxed structure and formation energy", "method": {"name": "r²SCAN", "program": "dft", "known_error": "On alloys and other crystals with few anions or none in our tests, it missed measured formation enthalpies by 0.05 eV per atom and volumes by 1.5% on average. Its competing phases and elements may have used any of our builds. Put on one zero, their energies agreed within 0.13 meV per atom in nine of ten, but about one magnetic run in fifty ended in another state."}, "notes": ["A learned potential took the relaxation's first steps, and DFT finished it. No distortion of lower symmetry was looked for, except any that an order of spins or orbitals brings, so the crystal may be unstable against one.", "The hull is built from a list of measured and predicted phases of these elements, in the same method. Most of those were relaxed by a learned potential and then loosely by DFT, which in a few left the potential's cell as it was.", "In our tests the cohesive energies of 22 transition metals missed by 0.4 eV per atom on average, and a compound carries its elements' errors in proportion.", "The states at the Fermi level are averaged over about 0.1 eV.", "A label such as Sc1 counts that element's sites, in the structure's order.", "Our list of phases has no other structure of this formula, so none was compared."], "values": {"formation_energy_eV_per_atom": -0.984, "energy_above_hull_meV_per_atom": 97, "cohesive_energy_eV_per_atom": 5.26, "band_gap_eV": 0.0, "states_at_fermi_level_per_eV_per_atom": 0.41, "unenhanced_sommerfeld_coefficient_mJ_per_K2_per_mol_of_atoms": 0.97, "density_g_per_cm3": 4.36, "volume_Å3_per_atom": 16.43, "magnetic_order": "none", "dimensions_of_bonding": 3, "is_polar": false, "nearest_neighbours_Å": {"Sc–N": 2.25, "Sc–C": 2.26, "Sc–Ga": 2.96}, "neighbours": {"Sc1": "3 C at 2.26 Å, 3 Ga at 3.03 Å and 9 Sc (3 at 3.12 and 6 at 3.27 Å)", "Sc2": "3 N at 2.25 Å, 3 Ga at 2.96 Å and 9 Sc (3 at 3.10 and 6 at 3.27 Å)", "Ga": "6 Sc (3 at 2.96 and 3 at 3.03 Å) and 6 Ga at 3.27 Å [anticuboctahedron]", "C": "6 Sc at 2.26 Å [CSc₆ octahedron]", "N": "6 Sc at 2.25 Å [NSc₆ octahedron]"}, "lowest_mixture_of_other_formulas": [{"formula": "Sc3GaC", "space_group": "Pm-3m", "share_of_atoms": 0.446, "formation_energy_eV_per_atom": -0.786, "structure_is_from": "the Materials Project"}, {"formula": "ScN", "space_group": "Fm-3m", "share_of_atoms": 0.25, "formation_energy_eV_per_atom": -2.18, "structure_is_from": "the Materials Project"}, {"formula": "ScGa2", "space_group": "Imma", "share_of_atoms": 0.241, "formation_energy_eV_per_atom": -0.624, "structure_is_from": "the Materials Project"}, {"formula": "Sc3C4", "space_group": "P4/mnc", "share_of_atoms": 0.062, "formation_energy_eV_per_atom": -0.554, "structure_is_from": "the Materials Project"}], "energy_above_that_mixture_meV_per_atom": 97}, "structure": {"cell": {"a": 3.265, "c": 14.239}, "sites": [["Sc", "2d", "1/3", "2/3", 0.0872], ["Sc", "2d", "1/3", "2/3", 0.4135], ["Ga", "2d", "1/3", "2/3", 0.7463], ["C", "1a", 0, 0, 0], ["N", "1b", 0, 0, 0.5]], "relaxed_in": "r²SCAN", "before_relaxation": {"source": "a calculated one from the Open Quantum Materials Database", "space_group": "P-3m1", "cell": {"a": 3.262, "c": 14.32}, "sites": [["Sc", "2d", "1/3", "2/3", 0.087], ["Sc", "2d", "1/3", "2/3", 0.4139], ["Ga", "2d", "1/3", "2/3", 0.747], ["C", "1a", 0, 0, 0], ["N", "1b", 0, 0, 0.5]]}}, "notes_on_the_results": {"notes": ["Through its 3 C, Sc1 shares edges with 3 Sc, and corners with 9 Sc (Sc–C–Sc 93 to 180°). Through its 3 N, Sc2 shares edges with 3 Sc, and corners with 9 Sc (Sc–N–Sc 93 to 180°). That count leaves out Ga.", "The formation energy is relative to hcp Sc (ferromagnetic in r²SCAN, unlike the real metal; the moments lower that metal by about 40 meV per Sc atom), α-Ga, graphite and N₂ molecules.", "No lower state came from starting with parallel or opposed spins."]}, "run_times": {"relaxation_and_ground_state": ["The learned potential PET-MAD, first guess at the structure, which DFT may not use (8 atoms): 17 s on 4 vCPUs (AMD EPYC).", "r²SCAN single point, 8 runs: from 13 s (8 atoms, 288 k-points, light settings) to 41 s (16 atoms, 144 k-points, spin-polarised, light settings) on 4 vCPUs (Intel Xeon), summing to 3.3 min.", "r²SCAN single point, 2 runs (16 atoms, 144 k-points, spin-polarised, light settings): 22 to 29 s each on 16 vCPUs (Intel Xeon).", "r²SCAN relaxation (8 atoms, 288 k-points, 6 steps): 27 s on 4 vCPUs (Intel Xeon).", "r²SCAN single point with band energies (8 atoms, 432 k-points, bands at 221 k-points): 11 s on 16 vCPUs (Intel Xeon).", "Together these used 33 vCPU-minutes."]}}